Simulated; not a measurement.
{"formula": "SrMgBe2H8", "space_group": "P-3", "property": "electric field gradients and quadrupole couplings", "method": {"name": "r²SCAN", "program": "dft", "known_error": "In our tests on 74 crystals, 83 quadrupole couplings of various elements lay typically 10% from the measured ones, and within 25% four times in five, though small ones can be far off."}, "notes": ["The gradients are for atoms at rest. Vzz is the tensor's principal value of largest size. A coupling is the size of eQVzz/h, for the isotope's tabulated quadrupole moment Q (Stone, IAEA, INDC(NDS)-0833, 2021). A site's number counts its element's sites in the structure's order.", "Our tests had no ²H.", "The remaining notes are on the crystal's structure and ground state.", "The gap in r²SCAN is typically 20 to 30% too narrow, by our tests."], "values": {"sites": {"Sr": {"Vzz_1e21_V_per_m2": 0.84, "asymmetry": 0.0, "isotope": "87Sr", "quadrupole_coupling_size_MHz": 6.18, "highest_NQR_line_MHz": 1.03}, "Mg": {"Vzz_1e21_V_per_m2": -0.92, "asymmetry": 0.0, "Vzz_axis": "along c", "isotope": "25Mg", "quadrupole_coupling_size_MHz": 4.41, "highest_NQR_line_MHz": 1.32}, "Be": {"Vzz_1e21_V_per_m2": 0.033, "asymmetry": 0.0, "isotope": "9Be", "quadrupole_coupling_size_MHz": 0.042, "highest_NQR_line_MHz": 0.021}, "H1": {"Vzz_1e21_V_per_m2": 0.7, "asymmetry": 0.0, "isotope": "2H", "quadrupole_coupling_size_MHz": 0.048, "highest_NQR_line_MHz": 0.036}, "H2": {"Vzz_1e21_V_per_m2": 1.1, "asymmetry": 0.17, "isotope": "2H", "quadrupole_coupling_size_MHz": 0.076, "highest_NQR_line_MHz": 0.06}}}, "structure": {"cell": {"a": 4.501, "c": 6.915}, "sites": [["Sr", "1a", 0, 0, 0], ["Mg", "1b", 0, 0, 0.5], ["Be", "2d", "1/3", "2/3", 0.2625], ["H", "2d", "1/3", "2/3", 0.0542], ["H", "6g", 0.0558, 0.3421, 0.3166]], "relaxed_in": "r²SCAN", "starting_structure": "a calculated one from the Alexandria database"}, "ground_state": {"method": "r²SCAN", "program": "dft", "energy_above_hull_meV_per_atom": 2, "magnetic_order": "none"}, "run_times": {"this_property": ["r²SCAN single point with electric field gradients (12 atoms, 384 k-points): 11 s on 4 vCPUs (Intel Xeon)."]}}